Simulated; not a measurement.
{"formula": "PdSbTe", "space_group": "P2_13", "property": "orbital make-up of the electronic states", "method": {"name": "r²SCAN, with Löwdin's projections of the states", "program": "our DFT code", "known_error": "In our tests on 61 crystals, our DFT code and VASP agreed within 0.05 eV on a centre and 1 point on a share nine times in ten, but another choice of orbitals often changes a share by 10 to 60% of itself, and typically moves a centre by 0.1 eV, or by 0.3 for an early metal's d and 0.7 for a metal's p."}, "notes": ["Our DFT code projects the states on free atoms' orbitals, made orthogonal by Löwdin's method, and our own script averages over energy, so counts and shares are approximate.", "A shell's centre is the mean energy of the middle 80% of its filled states, over all its element's atoms, and its marks are the means around their 10% and 90% points. Its count includes its share of the bonds, so a formally empty shell has one too.", "Energies are from the Fermi level, and states are counted down to −12 eV, or −17 for Sb 5s, Sb 5p, Te 5s and Te 5p. A shell may have gaps between its marks, so its centre is a mean and needn't be a level. Weight in a distant band can pull a mark far out, and the centre too.", "Densities of states are of both spins, and are converged to about 5%, except beside narrow peaks and in dips. Those at the Fermi level are averaged over about 0.1 eV, so beside a steep edge they take in its tail.", "The rest of the states lies in shells that aren't named, such as most elements' outer s, or in no orbital, as between the atoms. Most metals' empty p shells aren't projected on, so their neighbours' counts and shares take in part of that weight.", "These states are calculated without spin–orbit coupling, which would split Sb 5p and Te 5p."], "structure": {"cell": {"a": 6.61}, "sites": [["Pd", "4a", 0.2453, 0.2453, 0.2453], ["Sb", "4a", 0.6239, 0.6239, 0.6239], ["Te", "4a", 0.8753, 0.8753, 0.8753]], "relaxed_in": "r²SCAN", "starting_structure": "a measured one from the Crystallography Open Database"}, "values": {"filled_shells": {"Pd 4d": {"electrons_per_atom": 9.2, "centre_eV": -3.7, "lower_mark_eV": -5.2, "upper_mark_eV": -2.3}, "Sb 5s": {"electrons_per_atom": 1.8, "centre_eV": -9.35, "lower_mark_eV": -11.5, "upper_mark_eV": -3.4}, "Sb 5p": {"electrons_per_atom": 3.1, "centre_eV": -3.51, "lower_mark_eV": -6.7, "upper_mark_eV": -1.1}, "Te 5s": {"electrons_per_atom": 1.8, "centre_eV": -11.86, "lower_mark_eV": -12.9, "upper_mark_eV": -6.5}, "Te 5p": {"electrons_per_atom": 4.2, "centre_eV": -3.58, "lower_mark_eV": -6.2, "upper_mark_eV": -1.0}}, "states_at_the_fermi_level_per_eV_per_atom": 0.44, "mean_states_per_eV_per_atom_in_ranges_from_the_fermi_level": {"−1.5 to 0 eV": 0.37, "−0.3 to 0 eV": 0.48, "0 to 0.3 eV": 0.37, "0 to 1.5 eV": 0.46}, "shares_at_the_fermi_level_percent": {"Te 5p": 35, "Pd 4d": 27, "Sb 5p": 24, "Sb 5s": 7, "Te 5s": 3, "the rest": 4}, "states_at_the_fermi_level_per_eV_per_atom_of_its_element": {"Pd 4d": 0.36, "Sb 5s": 0.096, "Sb 5p": 0.32, "Te 5s": 0.036, "Te 5p": 0.47}}, "ground_state": {"method": "r²SCAN", "program": "our DFT code", "energy_above_hull_meV_per_atom": 0, "magnetic_order": "none"}, "notes_on_the_results": {"notes": ["Within 1.5 eV of the Fermi level the density of states, per eV and atom and averaged over about 0.1 eV, is highest (0.64) at +1.10 eV. Within 1.5 eV of the Fermi level it is lowest (0.14) at −0.85 eV."]}, "run_times": {"this_property": ["Our DFT code, r²SCAN single point with density of states (12 atoms, 6×6×6 k-mesh, 10×10×10 k-mesh for the density of states): 28 s on 16 vCPUs (AMD EPYC)."]}}